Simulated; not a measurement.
{"formula": "CaZrS3", "space_group": "Pnma", "property": "point defect", "of": {"defect": "Al on Zr's site"}, "method": {"name": "r²SCAN supercell at one k-point, searched from several starting structures in PBEsol, corrected for its size, and set against HSE06's band edges", "program": "VASP 6.6.1, with our DFT code for the band edges and the permittivity, and pydefect 0.10.1 for the correction", "known_error": "Twenty-four acceptors' levels were 0.26 eV from measured ones on average, and mostly too deep; formation energies were 0.5 eV off for Schottky and Frenkel pairs, nearly all in halides, and a like calculation of neutral oxygen vacancies was 0.8 eV off."}, "notes": ["Charges from +3 to −1 were calculated, in a supercell of 60 atoms whose images lie 9.6 Å apart. There, at one mean-value k-point, away from Γ, VASP relaxed 16 defect structures with PBEsol, and then, with r²SCAN, the best at each charge that the defect held. A relaxation stops, often at its first step in the second functional, once it is predicted to gain under 4 meV more in the first or 8 meV in the second, and that gain is counted. One that runs out of steps may have up to 50 meV left. The size correction (after Kumagai and Oba) uses a static permittivity of 45 to 46 by axis.", "This Al has no valence electron left to give once the defect's charge is −1, so at +3 the further holes are on the host's atoms. Only the nearest neighbours are listed, so longer bonds may be left out.", "The remaining notes are on the crystal's structure and ground state.", "The gap in r²SCAN is typically 20 to 30% too narrow, by our tests."], "caution": "Some of these results are doubtful; see the notes after them.", "values": {"host_band_gap_eV": 2.03, "stable_charges": [3, -1], "transition_levels": [{"charges": "+3/-1", "above_valence_band_eV": 0.6, "below_conduction_band_eV": 1.42}], "formation_energy_with_fermi_level_at_valence_band_top_eV": {"+3": -0.45, "+2": 0.7, "+1": 1.21, "-1": 1.98}, "formation_energy_with_fermi_level_in_mid_gap_eV": 0.96, "growth_for_these_energies": {"favours_the_defect": "most", "chemical_potentials_from_elements_at_0_K_eV": {"Al": -2.82, "Zr": -4.79}, "in_equilibrium_with": ["the phases into which the crystal would decompose, in its place", "solid ZrS₂ from the Materials Project", "solid Ca₆ZrS₈ from our own calculations", "solid ZrS₃ from the Materials Project", "solid CaAl₂S₄ from the Materials Project"]}}, "structure": {"cell": {"a": 7.056, "b": 9.623, "c": 6.556}, "sites": [["Ca", "4c", 0.0921, 0.25, 0.4671], ["Zr", "4a", 0, 0, 0], ["S", "4c", 0.4648, 0.25, 0.6253], ["S", "8d", 0.1904, 0.5635, 0.683]], "relaxed_in": "r²SCAN", "starting_structure": "a calculated one from the Materials Project"}, "ground_state": {"method": "r²SCAN", "program": "our DFT code", "energy_above_hull_meV_per_atom": 29, "magnetic_order": "none"}, "notes_on_the_results": {"notes": ["Aligned by the mean electrostatic potential, HSE06's valence-band top lies 0.33 eV below r²SCAN's, and its conduction-band bottom 0.15 eV above r²SCAN's, whose gap is 1.55 eV with the supercell's settings. Unless it is said below, a deep level stays put while those edges move, so its depth changes by that edge's shift.", "The level (+3/−1) takes more than one electron at once (negative U), and there the charge +2 lies 0.54 eV higher, +1 lies 0.44 eV higher and 0 lies 0.59 eV higher with its hole self-trapped (and its self-interaction taken out).", "At a charge of −1, it has 6 S at 2.46 to 2.51 Å, where Zr had 6 S at 2.56 Å. At a charge of +3, it has 4 S at 2.18 to 2.34 Å, where Zr had 6 S at 2.56 Å (of which 2 S are now 3.20 to 3.34 Å away), and lies 1.0 Å off the site, and one S atom has moved 2.2 Å off its site, and two S have formed a bond of 2.07 Å.", "At a charge of +1 it or the atoms near it can rearrange, but the best such structure that was found misses being stable by 0.44 eV where it comes nearest: it has 6 S at 2.27 to 2.54 Å, where Zr had 6 S at 2.56 Å, and lies 0.3 Å off the site, and one S atom has moved 0.8 Å off its site, and two S have formed a bond of 2.13 Å.", "These energies put the crystal 29 meV per atom above its competing phases of other formulas, which is within the functional's error, so it is taken as level with them, which narrows the chemical potentials' range or fixes them.", "These further numbers aren't settled. The distortion that traps the hole costs 0.70 eV, so that its light would peak at 1.31 eV.", "With the Fermi level at the valence-band top, the formation energy is 1.96 eV at a charge of 0. By these runs that charge is never stable.", "With the Fermi level less than 0.15 eV above the valence-band top, or less than 0.05 eV below the conduction-band bottom, its energy is below zero, so it would form until it had pushed the Fermi level back."]}, "run_times": {"this_property": ["Our DFT code, r²SCAN single point (20 atoms, 24 k-points): 12 s on 4 vCPUs (AMD EPYC).", "Our DFT code, HSE06 single point with band energies (20 atoms, 24 k-points, bands at 5 k-points): 3.0 min on 16 vCPUs (AMD EPYC).", "Our DFT code, r²SCAN single point with band energies (20 atoms, 54 k-points, bands at 4 k-points): 20 s on 4 vCPUs (AMD EPYC).", "Our DFT code, r²SCAN DFPT Γ-point phonons, permittivity and Born charges with their ground state (20 atoms, 36 k-points, 210-point k-mesh for the density and further k-points of its own for the field's response): 2.6 min on 16 vCPUs (AMD EPYC).", "pydefect, finite-size charge corrections, 24 runs: 2 to 3 s each on 4 vCPUs (Intel Xeon), summing to 50 s.", "Its runs, timed or not, include those on the perfect crystal, and any on an element, but not those behind its hull of competing phases."]}}